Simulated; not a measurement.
{"formula": "Sc2Te3", "space_group": "P-31c", "property": "effective masses", "method": {"name": "r²SCAN+rVV10 without spin–orbit coupling or phonons, as the bare bands' conductivity masses, averaged over each edge's carriers at 300 K", "program": "The DFT code and BoltzTraP2 26.3.1", "known_error": "In our tests against HSE06 with spin–orbit coupling, r²SCAN's mean masses were 8% off for the electrons of 12 semiconductors and 13% off for the holes of nine, which were mostly too light."}, "notes": ["A carrier's mass is the harmonic mean over directions.", "The distance to the next band is the least at one k-point, among the states within 0.1 eV of the edge.", "Spin–orbit coupling on its heavy atoms can change the masses markedly.", "Spin–orbit coupling splits a degenerate valence top, and can make the holes' density-of-states mass lighter.", "Coordinates of k are in the reciprocal axes of the conventional cell.", "The remaining notes are on the crystal's structure and ground state.", "The ground state's band edges weren't searched for again with spin–orbit coupling, so its gap with that may be too wide. The ground state's two gaps alone don't show whether spin–orbit coupling has inverted the bands.", "With spin–orbit coupling a gap in r²SCAN+rVV10 is usually too narrow, unless the bands are inverted, so it needn't be nearer the real one than the gap without."], "caution": "The crystal's structure or ground state is in some doubt; see the notes after the results.", "values": {"electron_mass_mₑ": 1.1, "electron_masses_by_direction_mₑ": {"in the ab plane": 0.86, "along c": 3.1}, "electron_density_of_states_mass_mₑ": 2.9, "effective_density_of_conduction_states_at_300_K_per_cm3": 1.3e+20, "conduction_bottom_at": "near k = (0.33, 0.33, 0.47)", "distance_to_the_next_conduction_band_eV": 0.0, "hole_mass_mₑ": 0.28, "hole_masses_by_direction_mₑ": {"in the ab plane": 0.23, "along c": 0.51}, "hole_density_of_states_mass_mₑ": 0.49, "effective_density_of_valence_states_at_300_K_per_cm3": 8.5e+18, "valence_top_at": "Γ", "distance_to_the_next_valence_band_eV": 0.0}, "structure": {"cell": {"a": 7.139, "c": 13.571}, "sites": [["Sc", "2b", 0, 0, 0], ["Sc", "2c", "1/3", "2/3", 0.25], ["Sc", "4f", "1/3", "2/3", 0.5077], ["Te", "12i", 0.0058, 0.3346, 0.1251]], "relaxed_in": "r²SCAN+rVV10", "starting_structure": "a calculated one from the Open Quantum Materials Database"}, "ground_state": {"method": "r²SCAN+rVV10", "program": "dft", "energy_above_hull_meV_per_atom": 0, "magnetic_order": "none"}, "notes_on_the_results": {"notes": ["Two bands meet at the conduction bottom, to within 5 meV.", "Two bands meet at the valence top, to within 5 meV.", "The remaining notes are on the crystal's structure and ground state.", "In r²SCAN+rVV10, a gap as narrow as this crystal's is often half the real one, or less."]}, "run_times": {"this_property": ["r²SCAN+rVV10 single point with band energies, 6 runs (20 atoms, 48 k-points): from 12 s (bands at 17 k-points) to 68 s (bands at 320 k-points) on 16 vCPUs (AMD EPYC), summing to 4.8 min.", "r²SCAN+rVV10 single point with band energies (20 atoms, 48 k-points, bands at 1 k-point): 22 s on 4 vCPUs (AMD EPYC).", "BoltzTraP2, band interpolation and Boltzmann transport (20 atoms, 11 bands, 494 irreducible k-points): 15 s on 4 vCPUs (AMD EPYC).", "Together these used 79 vCPU-minutes."]}}